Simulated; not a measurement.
{"fragment": "OH", "formula": "HO", "face": "C54-TiSi₂(111)", "about": "Part of a network of reactions for the thermal atomic layer deposition of TiSi2 on itself. The slab was cut from the crystal at rev-vdW-DF2's lattice (a = 4.805, b = 8.267, c = 8.541 Å), and is 6.9 Å thick, with its lowest 42% of atoms held and Si outermost. In rev-vdW-DF2 it had the lowest surface energy of 26 endings of 9 low-index faces that aren't polar, each in its smallest cell, at chemical potentials midway between those of the film's equilibria with its two neighbouring solids. In rev-vdW-DF2's tests of this slab with Cl, CO and an adatom, a finer k-mesh than the energies' moved an energy of adsorption by up to 0.01 eV (1.1%), a wider cell (where the site was the same) by 0.006 eV (0.5%), and more held layers by 0.04 eV (3.5%), where the percentages are of those energies' mean size. The film is taken to be this form of the crystal, though it may grow in another, or be amorphous.", "method": "Plane-wave PAW DFT. rev-vdW-DF2 made the structures and vibrations, from starts that learned potentials proposed, and r²SCAN+rVV10, optB88-vdW and RPBE are single points on those structures. optB88-vdW is close kin to rev-vdW-DF2, so their agreement shows little, and RPBE has no dispersion, so it binds large fragments too weakly. A star marks what is adsorbed. Each fragment is alone in its cell on a clean face, where a film that grows is crowded and rough. Energies are electronic, with no zero-point energy unless they say so. The slab is Ti24Si48, with its lowest 30 atoms held, in a cell of 1.36 nm² by 22.5 Å, with a dipole correction. Its k-mesh is 2×2 shifted for structures and 3×3 for energies, which are extrapolated from a Gaussian smearing of 0.2 eV. Each energy had a search for lower electronic states. rev-vdW-DF2's also tested for a magnet, and the other methods have spin only where it found one. Free molecules and solids were relaxed in rev-vdW-DF2 too, in cells and meshes of their own, and each method has one cutoff for them and the slab. Atoms count as bonded within 1.22 times the sum of their covalent radii plus 0.1 Å, and hollows of different stacking aren't told apart. Wavenumbers are with the slab held still, so by the reduced mass the stretch of a bond to one of its atoms is too low, by up to about half where that atom is much the lighter.", "search": "The learned potential PET-MAD relaxed 32 starts, which were made by docking it at random sites. It then tried 16 changes to the lowest. Another learned potential relaxed 48 more starts. DFT relaxed 5 of the proposed structures.", "known_errors": ["Against 9 binding energies of H, O and small molecules on Ru, Rh and Ir, derived from measurements, the mean absolute error was 0.33 eV (29% of the mean size) in rev-vdW-DF2, 0.49 (43%) in r²SCAN+rVV10, 0.33 (29%) in optB88-vdW and 0.29 (25%) in RPBE. In rev-vdW-DF2, all of them were too strong. RPBE's error is mostly that of NH₃ and two alkanes, which it binds too weakly or not at all. In rev-vdW-DF2, 7 differences between them of over 0.2 eV (0.61 on average) were 25% off, and 100% had the right sign. So rev-vdW-DF2 missed our pass mark (0.2 eV and 25%, with differences under 50% off and 85% right in sign). Trends between faces are barely tested. No measured case had a halogen, a precursor or a large ligand, or was on Mo or a compound.", "A random 75 early fragments were searched again, about three times as hard and from another seed. In rev-vdW-DF2 that found a state over 0.1 eV lower (3% of a mean formation energy) in 6 of them, by at most 0.8 eV. The larger ones among them had had about 50 to 65 starts on PET-MAD, where later ones have 112."], "formation_energy_eV": {"reaction": "H2O(g) → OH* + 0.5 H2(g)", "rev-vdW-DF2": -0.84, "r²SCAN+rVV10": -0.92, "optB88-vdW": -0.87, "RPBE": -0.44, "range": "0.48 eV, 63% of their mean size (0.08 eV without RPBE)", "signs": "agree"}, "in_rev-vdW-DF2": {"bonded": "O to 1 Si and 1 Ti", "bonds_to_the_slab_Å": {"O1–Si(s)": [1.73], "O1–Ti(s)": [2.26]}, "own_bonds_Å": {"O1–H2": 0.98}, "bader_charge_e": -0.82, "bader_charges_e": {"O1": -1.4, "H2": 0.57}, "work_function_eV": {"clean": 4.68, "with_it": 4.51}, "d_band_centre_of_the_bonded_atoms_when_clean_eV": 1.13, "largest_move_of_a_slab_atom_Å": 0.37, "wavenumbers_cm-1": "141 224 504 555 800 3582", "poses_and_their_eV_above_it_on_the_structures_mesh": [["O to 1 Si and 1 Ti", 0.0], ["O to 1 Si and 1 Ti", 0.1], ["O to 1 Si and 1 Ti", 0.12], ["O to 1 Si", 0.13]], "structure_Å": "O1 0.00 0.00 1.00; H2 -0.64 0.61 1.42; Ti(s) 0.86 0.73 -0.96; Si(s) -0.66 -1.27 0.02"}, "run_times": ["a search for a fragment's poses with the learned potential PET-MAD (74 atoms): 116 s on 16 vCPUs (Intel Xeon).", "relaxations with a learned potential, and not DFT (74 atoms): 5 s on one shared H100.", "rev-vdW-DF2 relaxation of a slab, 6 runs (72 to 74 atoms): 25 to 95 s each on 16 vCPUs (AMD EPYC, Intel Xeon).", "rev-vdW-DF2 single point on a slab, with a search for lower electronic states, 3 runs (72 to 74 atoms): 15 to 186 s each on 16 vCPUs (AMD EPYC).", "r²SCAN+rVV10 single point on a slab, with a search for lower electronic states, 2 runs (72 to 74 atoms): 68 to 163 s each on 16 vCPUs (AMD EPYC, Intel Xeon).", "optB88-vdW single point on a slab, with a search for lower electronic states, 2 runs (72 to 74 atoms): 23 to 35 s each on 16 vCPUs (AMD EPYC).", "RPBE single point on a slab, with a search for lower electronic states, 2 runs (72 to 74 atoms): 31 to 36 s each on 16 vCPUs (AMD EPYC, Intel Xeon).", "rev-vdW-DF2 force constants of an adsorbate by finite differences in the DFT code (74 atoms): 168 s on 16 vCPUs (AMD EPYC)."]}